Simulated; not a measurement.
{"formula": "RhPt3Al", "space_group": "Cmcm", "property": "electric field gradients and quadrupole couplings", "method": {"name": "r²SCAN", "program": "dft", "known_error": "These runs use's own PAW data, which differ from the ground state's."}, "notes": ["The gradients are for atoms at rest. Vzz is the tensor's principal value of largest size. A coupling is the size of eQVzz/h, for the isotope's tabulated quadrupole moment Q (Stone, IAEA, INDC(NDS)-0833, 2021). A site's number counts its element's sites in the structure's order.", "Spin–orbit coupling is left out, which can move the gradients at and beside Pt. In our tests it moved some heavy elements' by next to nothing, and Bi's in Bi₂Se₃ by over half."], "caution": "Some of these results are doubtful; see the notes after them.", "structure": {"cell": {"a": 3.916, "b": 19.368, "c": 3.847}, "sites": [["Rh", "4c", 0, 0.1519, 0.25], ["Pt", "4c", 0, 0.5562, 0.25], ["Pt", "4c", 0, 0.7472, 0.25], ["Pt", "4c", 0, 0.9482, 0.25], ["Al", "4c", 0, 0.3523, 0.25]], "relaxed_in": "r²SCAN", "starting_structure": "a calculated one from the Alexandria database"}, "values": {"sites": {"Rh": {"Vzz_1e21_V_per_m2": 1.94, "asymmetry": 0.03}, "Pt1": {"Vzz_1e21_V_per_m2": 5.29, "asymmetry": 0.31, "Vzz_axis": "along b"}, "Pt2": {"Vzz_1e21_V_per_m2": 7.23, "asymmetry": 0.16, "Vzz_axis": "along b"}, "Pt3": {"Vzz_1e21_V_per_m2": -5.34, "asymmetry": 0.28, "Vzz_axis": "along c"}, "Al": {"Vzz_1e21_V_per_m2": 0.5, "asymmetry": 0.77, "isotope": "27Al", "quadrupole_coupling_size_MHz": 1.76, "highest_NQR_line_MHz": 0.483}}}, "ground_state": {"method": "r²SCAN", "program": "dft", "energy_above_hull_meV_per_atom": 61, "magnetic_order": "none"}, "notes_on_the_results": {"notes": ["By Löwdin's projections in the DFT code, Pt1's d orbitals hold 8.96 electrons, and dxy + dx²−y² − (dxz + dyz)/2 − dz² is −0.03, with z along the axis of Vzz; Pt2's d orbitals hold 8.96 electrons, and dxy + dx²−y² − (dxz + dyz)/2 − dz² is −0.04, with z along the axis of Vzz; Pt3's d orbitals hold 8.96 electrons, and dxy + dx²−y² − (dxz + dyz)/2 − dz² is +0.05, with z along the axis of Vzz. These counts move charge from anions to cations, so they compare only between sites with like neighbours, and to about 0.03 electron. A positive imbalance makes Vzz more positive, but uneven p orbitals, which aren't counted, often outweigh it.", "The gradient at Pt1, Pt2 and Pt3 is what is left of large parts that cancel.", "At Rh and Al, a coarser mesh of k-points may change the gradient by up to a quarter, or by 0.04 × 10²¹ V/m² where it is small.", "We haven't compared a gradient at Pt1, Pt2 and Pt3 with measurement, so the known error doesn't cover it."]}, "run_times": {"this_property": ["r²SCAN single point with electric field gradients (10 atoms, 2,700 k-points): 2.8 min on 4 vCPUs (Intel Xeon).", "r²SCAN single point with electric field gradients on a coarser k-mesh as a check (10 atoms, 1,280 k-points): 2.4 min on 4 vCPUs (Intel Xeon).", "r²SCAN single point (10 atoms, 640 k-points): 25 s on 4 vCPUs (AMD EPYC).", "Together these used 22 vCPU-minutes."]}}